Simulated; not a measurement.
{"formula": "MgSnAs2", "space_group": "I-42d", "property": "band gap", "method": {"name": "HSE06, without phonons or spin–orbit coupling, but for the values that name the coupling", "program": "dft", "known_error": "In our tests on 150 semiconductors to which it gave 1 to 4 eV, HSE06 missed the measured gap by 0.3 eV on average, and was up to about 1 eV too narrow in ionic ones."}, "notes": ["The change that spin–orbit coupling makes to the gap is from HSE06 made self-consistent with it.", "In our tests on 16 gaps under 4 eV, HSE06 with the coupling was 0.2 eV narrower than measured on average, and it can be 1 eV narrower in an ionic crystal."], "values": {"band_gap_eV": 1.29, "gap_type": "direct", "valence_top_at": "Γ", "conduction_bottom_at": "Γ", "least_direct_gap_eV": 1.29, "band_gap_with_spin_orbit_eV": 1.21, "least_direct_gap_with_spin_orbit_eV": 1.21}, "structure": {"cell": {"a": 6.074, "c": 11.864}, "sites": [["Mg", "4a", 0, 0, 0], ["Sn", "4b", 0, 0, 0.5], ["As", "8d", 0.2498, 0.25, 0.125]], "relaxed_in": "r²SCAN+rVV10", "starting_structure": "a calculated one from the Materials Project"}, "ground_state": {"method": "r²SCAN+rVV10", "program": "dft", "energy_above_hull_meV_per_atom": 0, "band_gap_eV": 1.01, "band_gap_with_spin_orbit_eV": 0.94, "magnetic_order": "none"}, "run_times": {"this_property": ["HSE06 single point with band energies (8 atoms, 75 k-points, bands at 2 k-points): 31 s on 16 vCPUs (AMD EPYC).", "HSE06 single point (8 atoms, 16 k-points): 18 s on 16 vCPUs (Intel Xeon).", "HSE06+SOC single point (8 atoms, 16 k-points): 61 s on 16 vCPUs (AMD EPYC).", "Together these used 29 vCPU-minutes."]}}